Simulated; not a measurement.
{"film": "borosilicate glass with four B to 15 Si", "gas": "H₂O", "bond": "Si–O", "reaction": "Si–O + H₂O → Si–OH + H–O", "method": "Plane-wave PAW DFT in VASP 6.6.1, at Γ, in fixed periodic cells with one molecule and no spin. The learned potential PET-MAD, with D3(BJ), proposed paths from each bond's roomiest sides, chose the bonds that DFT repeats, and chose the optimiser's steps. r²SCAN+rVV10 converged every minimum and saddle on its own forces at 400 eV, and relaxed down both sides of each saddle. Vibrations, and the energies that an outcome or a doubt quotes, are also at those settings. The other energies are single points at those structures, at 600 eV and with harder PAW datasets for most non-metals, in r²SCAN+rVV10, r²SCAN, rev-vdW-DF2 and PBE0-D3(BJ), of which the last three may prefer other structures. The top and the products were also tried as a triplet and with opposed spins, in r²SCAN+rVV10.", "cells": "The film is modelled by 5 periodic cells, with no surface, which were chosen from 12 for a low energy and a wide gap. Each was built from chosen groups, with no dangling bond, by Wooten, Winer and Weaire's bond switching on our own rough springs, at a chosen 2.12 g/cm³, so its chemistry is assumed, and a deposited film has more defects. The learned potential PET-MAD-S 1.6 then relaxed each, with or without a brief anneal, and kept whichever of 40 or more local disturbances lowered it, and r²SCAN+rVV10 relaxed it to zero stress. This record uses 3 of them, with their atoms relaxed again in VASP.", "atoms_in_a_cell": {"Si": 30, "B": 8, "O": 72}, "check_against_measurements": "These reactions missed our check against the literature, which is thin, and covers only H₂O and H₂ at Si–O, Ge–O, Si–Si and Si–N. With zero-point energies, r²SCAN+rVV10's lowest energies of reaction were 0.5 to 1.6 eV under four measured enthalpies, in silica, a sodium silicate and amorphous silicon, with one sign right. That mean error of 1.1 eV, or 530% of their size, misses both our first mark of 35% and the looser 0.3 eV that replaced it. Looking afterwards, we found each measured value between our lowest and typical ones, so these quickly made cells' most strained bonds are probably weaker than those that such measurements see. Only two of three measured orders were right, as H₂ came out harder to free from silicon than from its nitride. Two barriers met their mark of 25% on average, which says little: H₂'s release from silicon was 36% too high, and SiO₂'s typical barrier for H₂O matched a value that a model only extrapolates from the growth of cracks.", "known_errors": "In 14 such reactions of small molecules, all four functionals put the top too low against CCSD(T), by 0.16 to 0.23 eV on average (12 to 18%). So their agreement doesn't bound the error, and a rate may be 10³ to 10⁴ times too high at 25 °C, though tunnelling would raise the true one. Their energies of reaction were 0.03 to 0.05 eV off (4 to 8%). At 26 bonds in films, none of them a sulphide or selenide, our second DFT code agreed in r²SCAN+rVV10 to about 0.01 eV (1 to 2%). So did a 2×2×2 mesh, but for In₂O₃ and silicon's Si–Si, where it was 0.05 to 0.08 eV higher (3 to 13%). The search can miss the molecule's lowest pose near a bond, which leaves a barrier too low. The rest is by the learned potential. In a cell twice as wide, tops moved by 0.05 eV on average (3%) and products by 0.08 eV (13%), mostly down. The choice of random bonds leaves a typical value unsure by about 0.2 eV (11% of a top, and 27% of an energy of reaction), and a lowest value depends on these cells' few most strained bonds. In eight cases of silicon's compounds with no metal, a search with twice the effort moved no lowest or median top or energy of reaction by over 0.07 eV (7% of their mean size).", "definitions": "The molecule H–Y splits across one of the film's bonds M–X, to give M–Y and X–H. Here M is Si, X is O, and Y is the molecule's O. Energies over the free gas include the strain of making room in a cell of fixed volume, which a surface would spare, and which can outweigh the bonds' own energies in a dense film or for a large molecule. The molecule reacts alone, inside the film. A second molecule, a surface, a charge or a radical can lower the barrier greatly. Other reactions, as where H goes to an atom that isn't bonded to M, weren't searched, and may be easier or end lower. These products too may lie lower once they have moved further apart. The top is the path's highest saddle, and the barrier counts from the lowest minimum found before it, which is usually the intact molecule near the bond or bound to M. Its way through the film to that minimum isn't included, and may be the slower step. The potential also proposed other forms of the molecule and of the products near the path's two ends, and the ways between those and the path weren't followed. The energy of reaction is that of the products' lowest form found. Where the film relaxed lower once the gas was taken away, energies count from that. Rates are for one bond, by harmonic transition-state theory, with no tunnelling or back reaction. Only the molecule, M, X and X's own H vibrate, none more softly than 60 cm⁻¹. A prefactor goes with the barrier as given, and so holds the zero-point term. The rate at 1 bar is the rate once there times the chance that a molecule is there, in equilibrium with an ideal gas, and free energies have each gas at 1 bar. The film needn't last at these temperatures.", "search": "The cells have 360 such bonds. The potential searched 24 at random, and 24 more whose tops or products were their cell's lowest in a quicker look at the rest. At the random ones it found a saddle at 24. Those counts aren't DFT's.", "summary_eV": {"the lowest top over the free gas": {"r²SCAN+rVV10": 0.34, "r²SCAN": 0.55, "rev-vdW-DF2": 0.42, "PBE0-D3(BJ)": 0.46}, "the barrier at the bond with the lowest top": {"r²SCAN+rVV10": 0.57, "r²SCAN": 0.56, "rev-vdW-DF2": 0.5, "PBE0-D3(BJ)": 0.55}, "the lowest energy of reaction": {"r²SCAN+rVV10": -0.83, "r²SCAN": -0.64, "rev-vdW-DF2": -0.63, "PBE0-D3(BJ)": -0.75}, "a typical top over the free gas": {"r²SCAN+rVV10": 1.25, "r²SCAN": 1.44, "rev-vdW-DF2": 1.28, "PBE0-D3(BJ)": 1.36, "note": "It's over 3 bonds. A doubt at one of them: The path's stretches weren't all joined by saddles' own descents, so it may have a further hump."}, "a typical barrier": {"r²SCAN+rVV10": 1.64, "r²SCAN": 1.66, "rev-vdW-DF2": 1.55, "PBE0-D3(BJ)": 1.66, "note": "It's over 3 bonds. A doubt at one of them: The path's stretches weren't all joined by saddles' own descents, so it may have a further hump."}, "a typical energy of reaction": {"r²SCAN+rVV10": 0.3, "r²SCAN": 0.49, "rev-vdW-DF2": 0.39, "PBE0-D3(BJ)": 0.4, "note": "It's over 3 bonds."}}, "methods_agree_on": {"the sign of the lowest energy of reaction": true, "the sign of a typical energy of reaction": true, "the order of the bonds' tops": true, "the order of their energies of reaction": false}, "bonds": [{"cell": 1, "atoms_M_and_X": [1, 57], "chosen_for": "being typical", "outcome": "The path has one saddle. The products' lowest form is 0.23 eV under the path's own end.", "over_the_free_gas_and_the_bare_film_eV": {"before the top": {"r²SCAN+rVV10": -0.49, "r²SCAN": -0.33, "rev-vdW-DF2": -0.41, "PBE0-D3(BJ)": -0.41}, "top": {"r²SCAN+rVV10": 1.26, "r²SCAN": 1.46, "rev-vdW-DF2": 1.27, "PBE0-D3(BJ)": 1.37}, "products": {"r²SCAN+rVV10": 0.39, "r²SCAN": 0.59, "rev-vdW-DF2": 0.35, "PBE0-D3(BJ)": 0.54}}, "barrier_eV": {"r²SCAN+rVV10": 1.75, "r²SCAN": 1.78, "rev-vdW-DF2": 1.68, "PBE0-D3(BJ)": 1.79}, "r²SCAN+rVV10": {"zero-point_energies_to_add_eV": {"before the top": 0.06, "top": 0.01, "products": 0.11}, "top's_imaginary_wavenumber_with_the_rest_of_the_film_held_per_cm": 366, "bare_film": {"M's_neighbours_Å": "O 1.61, O 1.62, O 1.62, O 1.63", "X's_neighbours_Å": "Si 1.63, Si 1.63", "angles_at_X_from_M_degrees": [140], "distances_Å": {"M–X": 1.63}, "Bader_charges": {"M": 3.26, "X": -1.64}, "gap_at_Γ_eV": {"r²SCAN+rVV10": 6.2, "PBE0-D3(BJ)": 8.24}}, "before the top": {"distances_Å": {"M–X": 1.63, "M–Y": 5.14, "Y–H": 0.97, "X–H": 4.84}, "Bader_charges": {"M": 3.26, "X": -1.64, "Y": -1.25, "H": 0.63}, "Y's_neighbours_Å": "H 0.97, H 0.97", "gap_at_Γ_eV": {"r²SCAN+rVV10": 5.87, "PBE0-D3(BJ)": 7.99}}, "top": {"distances_Å": {"M–X": 1.97, "M–Y": 1.78, "Y–H": 1.33, "X–H": 1.1}, "Bader_charges": {"M": 3.26, "X": -1.54, "Y": -1.41, "H": 0.66}, "gap_at_Γ_eV": {"r²SCAN+rVV10": 5.94, "PBE0-D3(BJ)": 7.97}}, "products": {"distances_Å": {"M–X": 3.77, "M–Y": 1.61, "Y–H": 3.16, "X–H": 0.97}, "Bader_charges": {"M": 3.26, "X": -1.48, "Y": -1.5, "H": 0.68}, "Y's_neighbours_Å": "H 0.98, Si 1.61", "gap_at_Γ_eV": {"r²SCAN+rVV10": 6.12, "PBE0-D3(BJ)": 8.17}}, "atoms_about_M_at_the_top_Å": "Si(M) 0.00 0.00 0.00; O 0.46 -0.16 1.56; O 1.35 -0.59 -0.75; O -1.00 -1.09 -0.76; O(Y) -1.39 1.07 0.33; O(X) 0.45 1.82 -0.62; H(H) -0.62 1.90 -0.37; H -2.30 0.81 0.15; Si -1.85 -0.95 -2.12; Si 1.25 3.18 -0.09; O 2.71 2.73 0.42; O 0.35 3.81 1.10; O -1.63 2.83 2.63; O -4.34 0.67 0.39; O 1.33 4.20 -1.34", "rates": {"25 °C": {"log10_prefactor_per_s": 12.2, "log10_rate_once_there_per_s": -17.4, "log10_rate_at_1_bar_per_s": -17.4, "its_range_over_the_methods": [-19.8, -16.7], "free_energy_of_reaction_eV": 0.96}, "400 °C": {"log10_prefactor_per_s": 11.3, "log10_rate_once_there_per_s": -1.8, "log10_rate_at_1_bar_per_s": -4.8, "its_range_over_the_methods": [-6.2, -4.8], "free_energy_of_reaction_eV": 1.58}, "900 °C": {"log10_prefactor_per_s": 11.0, "log10_rate_once_there_per_s": 3.5, "log10_rate_at_1_bar_per_s": -0.6, "its_range_over_the_methods": [-1.4, -0.6], "free_energy_of_reaction_eV": 2.38}}}}, {"cell": 2, "atoms_M_and_X": [1, 55], "chosen_for": "being typical", "outcome": "The path has one saddle. The products' lowest form is 0.13 eV under the path's own end.", "over_the_free_gas_and_the_bare_film_eV": {"before the top": {"r²SCAN+rVV10": -0.61, "r²SCAN": -0.44, "rev-vdW-DF2": -0.53, "PBE0-D3(BJ)": -0.52}, "top": {"r²SCAN+rVV10": 1.24, "r²SCAN": 1.41, "rev-vdW-DF2": 1.2, "PBE0-D3(BJ)": 1.32}, "products": {"r²SCAN+rVV10": 0.25, "r²SCAN": 0.41, "rev-vdW-DF2": 0.32, "PBE0-D3(BJ)": 0.31}}, "barrier_eV": {"r²SCAN+rVV10": 1.85, "r²SCAN": 1.85, "rev-vdW-DF2": 1.73, "PBE0-D3(BJ)": 1.84}, "r²SCAN+rVV10": {"zero-point_energies_to_add_eV": {"before the top": 0.08, "top": 0.02, "products": 0.08}, "top's_imaginary_wavenumber_with_the_rest_of_the_film_held_per_cm": 350, "bare_film": {"M's_neighbours_Å": "O 1.62, O 1.63, O 1.63, O 1.63", "X's_neighbours_Å": "Si 1.62, Si 1.63", "angles_at_X_from_M_degrees": [124], "distances_Å": {"M–X": 1.63}, "Bader_charges": {"M": 3.25, "X": -1.63}, "gap_at_Γ_eV": {"r²SCAN+rVV10": 6.21, "PBE0-D3(BJ)": 8.25}}, "before the top": {"distances_Å": {"M–X": 1.63, "M–Y": 4.68, "Y–H": 0.97, "X–H": 4.63}, "Bader_charges": {"M": 3.25, "X": -1.63, "Y": -1.25, "H": 0.63}, "Y's_neighbours_Å": "H 0.97, H 0.97", "gap_at_Γ_eV": {"r²SCAN+rVV10": 6.11, "PBE0-D3(BJ)": 8.15}}, "top": {"distances_Å": {"M–X": 1.84, "M–Y": 1.8, "Y–H": 1.44, "X–H": 1.07}, "Bader_charges": {"M": 3.26, "X": -1.55, "Y": -1.39, "H": 0.67}, "gap_at_Γ_eV": {"r²SCAN+rVV10": 5.92, "PBE0-D3(BJ)": 7.96}}, "products": {"distances_Å": {"M–X": 3.61, "M–Y": 1.61, "Y–H": 3.42, "X–H": 0.96}, "Bader_charges": {"M": 3.25, "X": -1.46, "Y": -1.51, "H": 0.67}, "Y's_neighbours_Å": "H 0.97, Si 1.61", "gap_at_Γ_eV": {"r²SCAN+rVV10": 6.0, "PBE0-D3(BJ)": 8.05}}, "atoms_about_M_at_the_top_Å": "Si(M) 0.00 0.00 0.00; O 0.12 -1.18 -1.14; O 0.86 0.16 1.41; O 0.88 1.20 -0.85; O(Y) -1.30 -0.85 0.91; O(X) -1.54 0.95 -0.35; H(H) -1.99 0.27 0.33; H -1.16 -0.99 1.85; B 1.84 -0.46 2.09; Si -0.47 -1.29 -2.64; Si -2.15 1.10 -1.90; O -1.47 0.00 -2.84; O -1.86 2.58 -2.43; O -3.72 0.86 -1.67", "rates": {"25 °C": {"log10_prefactor_per_s": 12.7, "log10_rate_once_there_per_s": -18.7, "log10_rate_at_1_bar_per_s": -18.7, "its_range_over_the_methods": [-19.3, -16.6], "free_energy_of_reaction_eV": 0.77}, "400 °C": {"log10_prefactor_per_s": 11.9, "log10_rate_once_there_per_s": -2.0, "log10_rate_at_1_bar_per_s": -4.6, "its_range_over_the_methods": [-5.8, -4.2], "free_energy_of_reaction_eV": 1.34}, "900 °C": {"log10_prefactor_per_s": 11.6, "log10_rate_once_there_per_s": 3.7, "log10_rate_at_1_bar_per_s": -0.4, "its_range_over_the_methods": [-1.1, -0.2], "free_energy_of_reaction_eV": 2.05}}}, "doubts": ["Some of these results are doubtful; see the notes after them."], "notes_on_the_results": {"doubts": ["The path's stretches weren't all joined by saddles' own descents, so it may have a further hump."]}}, {"cell": 2, "atoms_M_and_X": [26, 68], "chosen_for": "being typical", "outcome": "The path has 2 saddles. With the rest of the film held, the reacting atoms have no unstable vibration at the top, so their softest stands in for it, and any rate is rougher. The products' lowest form is 0.20 eV under the path's own end.", "over_the_free_gas_and_the_bare_film_eV": {"before the top": {"r²SCAN+rVV10": -0.09, "r²SCAN": 0.11, "rev-vdW-DF2": 0.13, "PBE0-D3(BJ)": 0.03}, "top": {"r²SCAN+rVV10": 1.23, "r²SCAN": 1.44, "rev-vdW-DF2": 1.38, "PBE0-D3(BJ)": 1.37}, "products": {"r²SCAN+rVV10": 0.25, "r²SCAN": 0.46, "rev-vdW-DF2": 0.5, "PBE0-D3(BJ)": 0.36}}, "barrier_eV": {"r²SCAN+rVV10": 1.32, "r²SCAN": 1.34, "rev-vdW-DF2": 1.26, "PBE0-D3(BJ)": 1.34}, "r²SCAN+rVV10": {"zero-point_energies_to_add_eV": {"before the top": 0.1, "top": 0.08, "products": 0.08}, "each_step's_start,_saddle_and_end_over_the_path's_start,_at_the_search's_settings,_eV": [[0.0, 1.23, 1.14], [1.14, 1.33, 0.58]], "bare_film": {"M's_neighbours_Å": "O 1.61, O 1.61, O 1.62, O 1.62", "X's_neighbours_Å": "Si 1.62, Si 1.62", "angles_at_X_from_M_degrees": [136], "distances_Å": {"M–X": 1.62}, "Bader_charges": {"M": 3.27, "X": -1.63}, "gap_at_Γ_eV": {"r²SCAN+rVV10": 6.21, "PBE0-D3(BJ)": 8.25}}, "before the top": {"distances_Å": {"M–X": 1.61, "M–Y": 2.77, "Y–H": 0.97, "X–H": 3.14}, "Bader_charges": {"M": 3.28, "X": -1.63, "Y": -1.26, "H": 0.62}, "Y's_neighbours_Å": "H 0.97, H 0.97", "gap_at_Γ_eV": {"r²SCAN+rVV10": 5.53, "PBE0-D3(BJ)": 7.63}}, "top": {"distances_Å": {"M–X": 2.25, "M–Y": 1.69, "Y–H": 1.98, "X–H": 0.97}, "Bader_charges": {"M": 3.26, "X": -1.47, "Y": -1.42, "H": 0.66}, "gap_at_Γ_eV": {"r²SCAN+rVV10": 6.06, "PBE0-D3(BJ)": 8.11}}, "products": {"distances_Å": {"M–X": 2.61, "M–Y": 1.63, "Y–H": 3.41, "X–H": 0.96}, "Bader_charges": {"M": 3.27, "X": -1.46, "Y": -1.45, "H": 0.65}, "Y's_neighbours_Å": "H 0.96, Si 1.63", "gap_at_Γ_eV": {"r²SCAN+rVV10": 6.22, "PBE0-D3(BJ)": 8.27}}, "atoms_about_M_at_the_top_Å": "Si(M) 0.00 0.00 0.00; O -0.75 -1.18 -0.81; O 0.35 -0.33 1.55; O -1.32 1.00 0.08; O(Y) 1.49 -0.16 -0.77; H 2.21 -0.24 -0.12; O(X) 0.84 2.08 -0.13; H(H) 1.61 1.81 -0.66; B -0.74 -2.14 -1.74; Si -0.05 3.30 -0.81; O -1.14 2.86 -1.88; O 3.60 -1.99 -0.26; B 3.30 -1.92 -1.61; O -0.71 4.10 0.45; O 1.08 4.15 -1.61", "rates": {"25 °C": {"log10_prefactor_per_s": 12.6, "log10_rate_once_there_per_s": -9.8, "log10_rate_at_1_bar_per_s": -17.2, "its_range_over_the_methods": [-20.7, -17.2], "free_energy_of_reaction_eV": 0.76}, "400 °C": {"log10_prefactor_per_s": 12.4, "log10_rate_once_there_per_s": 2.5, "log10_rate_at_1_bar_per_s": -5.0, "its_range_over_the_methods": [-6.5, -5.0], "free_energy_of_reaction_eV": 1.32}, "900 °C": {"log10_prefactor_per_s": 12.3, "log10_rate_once_there_per_s": 6.6, "log10_rate_at_1_bar_per_s": -0.6, "its_range_over_the_methods": [-1.5, -0.6], "free_energy_of_reaction_eV": 2.02}}}}, {"cell": 3, "atoms_M_and_X": [15, 88], "chosen_for": "a low top", "outcome": "The path has one saddle. The barrier counts from another minimum of the molecule's, which lies 0.09 eV under the path's start. The products' lowest form is 0.12 eV under the path's own end.", "over_the_free_gas_and_the_bare_film_eV": {"before the top": {"r²SCAN+rVV10": -0.23, "r²SCAN": -0.01, "rev-vdW-DF2": -0.09, "PBE0-D3(BJ)": -0.09}, "top": {"r²SCAN+rVV10": 0.6, "r²SCAN": 0.81, "rev-vdW-DF2": 0.71, "PBE0-D3(BJ)": 0.71}, "products": {"r²SCAN+rVV10": -0.42, "r²SCAN": -0.23, "rev-vdW-DF2": -0.26, "PBE0-D3(BJ)": -0.33}}, "barrier_eV": {"r²SCAN+rVV10": 0.83, "r²SCAN": 0.82, "rev-vdW-DF2": 0.8, "PBE0-D3(BJ)": 0.8}, "r²SCAN+rVV10": {"zero-point_energies_to_add_eV": {"before the top": 0.09, "top": -0.01, "products": 0.09}, "top's_imaginary_wavenumber_with_the_rest_of_the_film_held_per_cm": 788, "bare_film": {"M's_neighbours_Å": "O 1.62, O 1.62, O 1.62, O 1.63", "X's_neighbours_Å": "Si 1.62, Si 1.63", "angles_at_X_from_M_degrees": [149], "distances_Å": {"M–X": 1.62}, "Bader_charges": {"M": 3.27, "X": -1.63}, "gap_at_Γ_eV": {"r²SCAN+rVV10": 6.21, "PBE0-D3(BJ)": 8.28}}, "before the top": {"distances_Å": {"M–X": 1.63, "M–Y": 3.34, "Y–H": 0.97, "X–H": 2.92}, "Bader_charges": {"M": 3.26, "X": -1.63, "Y": -1.26, "H": 0.63}, "Y's_neighbours_Å": "H 0.97, H 0.97", "gap_at_Γ_eV": {"r²SCAN+rVV10": 5.82, "PBE0-D3(BJ)": 7.91}}, "top": {"distances_Å": {"M–X": 1.93, "M–Y": 1.77, "Y–H": 1.15, "X–H": 1.27}, "Bader_charges": {"M": 3.27, "X": -1.55, "Y": -1.39, "H": 0.66}, "gap_at_Γ_eV": {"r²SCAN+rVV10": 5.99, "PBE0-D3(BJ)": 8.03}}, "products": {"distances_Å": {"M–X": 2.97, "M–Y": 1.61, "Y–H": 3.27, "X–H": 0.97}, "Bader_charges": {"M": 3.26, "X": -1.47, "Y": -1.47, "H": 0.65}, "Y's_neighbours_Å": "H 0.97, Si 1.61", "gap_at_Γ_eV": {"r²SCAN+rVV10": 6.22, "PBE0-D3(BJ)": 8.28}}, "atoms_about_M_at_the_top_Å": "Si(M) 0.00 0.00 0.00; O 1.06 1.21 0.15; O -0.46 -0.34 -1.53; O -1.35 0.87 0.49; O(Y) -0.31 -1.23 1.24; O(X) 1.41 -1.30 -0.10; H(H) 0.61 -1.75 0.78; H -1.19 -1.63 1.29; B -1.69 1.68 1.52; Si -1.95 -0.57 -2.09; Si 2.40 -2.33 -0.85; O 2.04 -2.50 -2.41; O 2.75 -1.23 2.73; O 2.22 -3.77 -0.11; O -0.35 -4.38 0.00; O 3.92 -1.86 -0.76", "rates": {"25 °C": {"log10_prefactor_per_s": 13.8, "log10_rate_once_there_per_s": -0.2, "log10_rate_at_1_bar_per_s": -4.8, "its_range_over_the_methods": [-8.4, -4.8], "free_energy_of_reaction_eV": 0.11}, "400 °C": {"log10_prefactor_per_s": 12.7, "log10_rate_once_there_per_s": 6.5, "log10_rate_at_1_bar_per_s": 0.6, "its_range_over_the_methods": [-1.0, 0.6], "free_energy_of_reaction_eV": 0.69}, "900 °C": {"log10_prefactor_per_s": 12.4, "log10_rate_once_there_per_s": 8.8, "log10_rate_at_1_bar_per_s": 2.6, "its_range_over_the_methods": [1.7, 2.6], "free_energy_of_reaction_eV": 1.42}}}}, {"cell": 3, "atoms_M_and_X": [15, 105], "chosen_for": "a low top and low products", "outcome": "The path has one saddle. The barrier counts from another minimum of the molecule's, which lies 0.23 eV under the path's start.", "over_the_free_gas_and_the_bare_film_eV": {"before the top": {"r²SCAN+rVV10": -0.23, "r²SCAN": -0.01, "rev-vdW-DF2": -0.09, "PBE0-D3(BJ)": -0.09}, "top": {"r²SCAN+rVV10": 0.34, "r²SCAN": 0.55, "rev-vdW-DF2": 0.42, "PBE0-D3(BJ)": 0.46}, "products": {"r²SCAN+rVV10": -0.83, "r²SCAN": -0.64, "rev-vdW-DF2": -0.63, "PBE0-D3(BJ)": -0.75}}, "barrier_eV": {"r²SCAN+rVV10": 0.57, "r²SCAN": 0.56, "rev-vdW-DF2": 0.5, "PBE0-D3(BJ)": 0.55}, "r²SCAN+rVV10": {"zero-point_energies_to_add_eV": {"before the top": 0.09, "top": 0.03, "products": 0.13}, "top's_imaginary_wavenumber_with_the_rest_of_the_film_held_per_cm": 542, "bare_film": {"M's_neighbours_Å": "O 1.62, O 1.62, O 1.62, O 1.63", "X's_neighbours_Å": "B 1.37, Si 1.63", "angles_at_X_from_M_degrees": [137], "distances_Å": {"M–X": 1.63}, "Bader_charges": {"M": 3.27, "X": -1.62}, "gap_at_Γ_eV": {"r²SCAN+rVV10": 6.21, "PBE0-D3(BJ)": 8.28}}, "before the top": {"distances_Å": {"M–X": 1.64, "M–Y": 3.34, "Y–H": 0.97, "X–H": 2.02}, "Bader_charges": {"M": 3.26, "X": -1.63, "Y": -1.26, "H": 0.63}, "Y's_neighbours_Å": "H 0.97, H 0.97", "gap_at_Γ_eV": {"r²SCAN+rVV10": 5.79, "PBE0-D3(BJ)": 7.88}}, "top": {"distances_Å": {"M–X": 1.99, "M–Y": 1.78, "Y–H": 1.09, "X–H": 1.38}, "Bader_charges": {"M": 3.26, "X": -1.55, "Y": -1.41, "H": 0.66}, "gap_at_Γ_eV": {"r²SCAN+rVV10": 6.11, "PBE0-D3(BJ)": 8.14}}, "products": {"distances_Å": {"M–X": 2.91, "M–Y": 1.64, "Y–H": 1.86, "X–H": 0.98}, "Bader_charges": {"M": 3.26, "X": -1.46, "Y": -1.46, "H": 0.66}, "Y's_neighbours_Å": "H 0.97, Si 1.64", "gap_at_Γ_eV": {"r²SCAN+rVV10": 6.29, "PBE0-D3(BJ)": 8.36}}, "atoms_about_M_at_the_top_Å": "Si(M) 0.00 0.00 0.00; O -0.87 -0.28 -1.34; O 0.62 1.50 0.19; O 1.40 -0.80 -0.42; O(Y) -0.22 -1.08 1.39; O(X) -1.59 0.62 1.03; H(H) -1.06 -0.46 1.70; H 0.57 -1.20 1.97; Si 2.11 2.08 0.40; B -1.97 1.69 1.77; O -3.27 -1.04 -0.60; O 2.23 -1.13 2.68; O -2.17 2.94 1.26; O -2.19 1.55 3.14", "rates": {"25 °C": {"log10_prefactor_per_s": 13.0, "log10_rate_once_there_per_s": 3.4, "log10_rate_at_1_bar_per_s": -1.1, "its_range_over_the_methods": [-4.7, -1.1], "free_energy_of_reaction_eV": -0.25}, "400 °C": {"log10_prefactor_per_s": 12.2, "log10_rate_once_there_per_s": 7.9, "log10_rate_at_1_bar_per_s": 2.0, "its_range_over_the_methods": [0.4, 2.0], "free_energy_of_reaction_eV": 0.38}, "900 °C": {"log10_prefactor_per_s": 11.9, "log10_rate_once_there_per_s": 9.4, "log10_rate_at_1_bar_per_s": 3.3, "its_range_over_the_methods": [2.3, 3.3], "free_energy_of_reaction_eV": 1.18}}}}], "run_times": ["r²SCAN+rVV10 relaxation of the film alone, in VASP, 3 runs (110 atoms): 258 to 313 s each on 16 vCPUs (AMD EPYC).", "a search for the reaction's paths with the learned potential PET-MAD and D3(BJ), 3 runs (113 atoms): 3,069 to 5,329 s each on 8 vCPUs (AMD EPYC, Intel Xeon).", "r²SCAN+rVV10 search for the saddle and its two sides, in VASP, with the learned potential PET-MAD choosing the steps, 5 runs (113 atoms): 1,799 to 4,264 s each on 16 vCPUs (AMD EPYC, Intel Xeon).", "r²SCAN+rVV10 relaxation of the products, in VASP, with the learned potential PET-MAD choosing the steps, 5 runs (113 atoms): 187 to 284 s each on 16 vCPUs (AMD EPYC, Intel Xeon).", "single points in r²SCAN+rVV10, then rev-vdW-DF2, then r²SCAN, then PBE0-D3(BJ), in VASP, 19 runs (3 to 113 atoms): 158 to 2,692 s each on 16 vCPUs (AMD EPYC, Intel Xeon).", "r²SCAN+rVV10 vibrations of the reacting atoms, by finite differences, in VASP, 20 runs (110 to 113 atoms): 530 to 2,478 s each on 16 vCPUs (AMD EPYC, Intel Xeon).", "r²SCAN+rVV10 single points with no spin, opposed spins and as a triplet, in VASP, 10 runs (113 atoms): 505 to 1,230 s each on 16 vCPUs (AMD EPYC, Intel Xeon).", "r²SCAN+rVV10 relaxation of the film once the gas is taken out, in VASP, with the learned potential PET-MAD choosing the steps, 5 runs (110 atoms): 247 to 389 s each on 16 vCPUs (AMD EPYC, Intel Xeon).", "r²SCAN+rVV10 relaxation and vibrations of the free gas, in VASP (3 atoms): 507 s on 16 vCPUs (Intel Xeon)."]}